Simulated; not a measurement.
{"series": "Guests put into the same voids of amorphous W₂N, in which only the guest changes", "guest": "P", "host": "amorphous W₂N", "what": "One extra P atom, put in turn into each cell's roomiest void and the roomiest that lies 4.5 Å or more from that, and the lowest way that was found out of the place in which it comes to rest. That can be the site of a host atom, which it has pushed away. These are single hops, often uphill or with neighbours moving too, and not a path across the film.", "method": "Plane-wave PAW DFT in our DFT code, in neutral cells at the host's own lattice, with a Gaussian smearing of 0.1 eV and no vibrational terms. r²SCAN relaxed the atoms to about 0.025 eV/Å, and ran climbing-image elastic bands to 0.06, at the one k-point (¼, ¼, ¼) and without the program's default test that a top has only one unstable direction. Its energies are single points with a search for lower electronic states, on a shifted 2×2×2 mesh, with a smooth cutoff centred on 510 eV, and are extrapolated to no smearing. PBEsol and RPBE have the same structures, scaled to the host's volume in that functional, with no relaxation or search of their own, so a very low barrier can come out negative. They start from r²SCAN's state, or for a foreign guest from V to Ni afresh, with a moment on it.", "search": "The learned potential PET-MAD-S 1.6 let the guest fall, up to six times, to any lower state that it found within 2 Å or behind a barrier under 0.3 eV. It then pulled it in up to 16 directions until it rested in a well 2 Å or more away, and relaxed up to six of those paths. r²SCAN ran up to four of the lowest. From r²SCAN's start, another learned potential then made bands to up to 32 points around the guest, and r²SCAN ran up to three of the lowest. Where r²SCAN met a lower start, both searches proposed again from there, for up to six rounds in all. r²SCAN's lowest band from the last start that moves the guest 1.8 Å or more is given, with any that ends in a well preferred.", "definitions": "The solution energy is the cell's with the guest, less the host's and that of an atom of the guest's element. Where the host relaxed to a lower state once the guest was taken out, that state is the reference (host_settled_by_eV). The barrier is the path's top over its start, and the top over the element is the sum of those two. Any settling of the glass along the path counts in its top and end. Where the guest's resting place includes the chief moves of a still lower state, which the same cell reached once a guest was taken out in another run, that one is the reference (host_settled_in_another_run_by_eV). An element's reference is its crystal, relaxed in each functional: black P, which swells by over 30% in RPBE. A rate is (kT/h) exp(−barrier/kT), with that prefactor assumed, for a guest that is already at the start. It ignores the hop back, and so is no rate of diffusion. Neighbours lie within 0.45 Å of the sum of the two covalent radii. Charges and volumes are Bader's, and are null where the program warned of unstable basins at or beside the guest, and for Be, whose charges proved erratic. Moments are Hirshfeld's, and in a host that is otherwise no magnet a small one on the cell alone may be an artefact. atoms_near lists those within 3.6 Å of the guest, by their x, y and z from it in Å. band is at the one k-point, and gives each image's distance of the guest from its start in Å, and its energy in eV. Of the other bands, an unfinished one was usually stopped as too high, so its top is no saddle, and one to no well ends under 0.05 eV below its top. band's_warnings are the program's own codes. estimated_change_at_a_relaxed_volume_eV comes from the pressures and the bulk modulus, and isn't included in any value.", "lab_check": "This missed its check. It rests on three loose measurements of Cu's activation energy, with a mark of 25% on average. The last probably includes the energy of solution, and our mean top over the element is 58% under it. We found no value that we could use for amorphous Ta–N, Ta–Si–N, Ti–Si–N, W–N or a carbide. In 32 scored cases in metallic glasses the same barrier was on average 53% off, and too low in all. So these single hops' barriers and rates shouldn't be taken for those of long-range diffusion. No solution energy was checked.", "known_errors": "Sites differ, so in nitrides and carbides a case's mean solution energy has a standard error of about 0.24 eV (34% of its typical size), and its mean barrier one of 0.23 eV (18%). In other hosts those are 0.16 eV (26%) and 0.18 eV (16%). A missed path leaves a barrier too high, and a missed site leaves a solution energy too high and usually its barrier too low. A settling of the glass that no run exposed counts as binding, and leaves a solution energy too low. The later rounds of the search lowered the first round's top by over 0.1 eV in 161 of 791 voids. In 5% of hops the motion across the top is chiefly the host's, so the barrier of the guest's own step may differ. In 15 cases, a search twice as hard from another seed moved 90 solution energies by a mean of 0.24 eV (31% of their mean size): 22 down and 14 up by over 0.1 eV, and at worst by 2.0. It moved 88 barriers by a mean of 0.29 eV (22% of their mean size): 22 down and 24 up by over 0.1 eV, and at worst by 2.5. It moved those 15 cases' mean barriers by a mean of 0.16 eV (12% of their mean size). Going from the one k-point to the mesh moved 1309 barriers of voids and vacancies by a mean of 0.05 eV (5% of their mean size), and a 3×3×3 mesh then moved 16 voids' barriers by a mean of 0.02 eV (1% of their mean size). VASP's r²SCAN, on the same structures, differed from 23 barriers by a mean of 0.005 eV (0.5% of their mean size). The test of a top's order left 13 voids' barriers unchanged, 12 of them in metallic glasses. Three more, in trial cells of nitrides, gave no comparison, as the repeat found a lower start. No larger cell was tried.", "the_host": {"cells": "3 periodic cells with no surface, chosen from four or five for a low energy and no strong Bragg peak, though so small a cell can be partly ordered or demixed. Learned potentials quenched them from the melt (PET-MAD-S 1.6 at about 300 K/ps), with springs to keep hot anions from pairing. The learned PET-MAD-S 1.6 annealed each briefly and kept whichever of 520 or more local disturbances, swaps of unlike atoms among them, lowered it, and r²SCAN relaxed it to about zero stress. Such a glass can still settle further, and a deposited film can be more porous, less pure or crystalline.", "atoms_in_a_cell": {"N": 36, "W": 72}, "in_r²SCAN_without_spin": {"density_g_cm3": 16.05, "one_cell's_rough_bulk_modulus_GPa": 280, "states_at_the_Fermi_level_per_eV_and_atom": 0.44, "mean_Bader_charges_e": {"N": -1.51, "W": 0.76}}}, "over_the_voids": {"solution_energy_eV": {"count": 6, "mean": {"r²SCAN": -0.78, "PBEsol": -1.0, "RPBE": -0.57}, "r²SCAN's_range": [-1.99, 0.25], "r²SCAN's_standard_error": 0.33, "methods'_agreement_beyond_0.05_eV": {"on_each_member's_sign": {"agree": 4, "disagree": 2}, "on_each_pair's_order": {"agree": 14, "disagree": 0, "too_close_to_tell": 1}}}, "barrier_eV": {"count": 6, "mean": {"r²SCAN": 1.81, "PBEsol": 1.87, "RPBE": 1.67}, "r²SCAN's_range": [3.17], "r²SCAN's_standard_error": 0.35, "methods'_agreement_beyond_0.05_eV": {"on_each_member's_sign": {"agree": 6, "disagree": 0}, "on_each_pair's_order": {"agree": 14, "disagree": 0, "too_close_to_tell": 1}}}, "top_over_the_element_eV": {"count": 6, "mean": {"r²SCAN": 1.03, "PBEsol": 0.87, "RPBE": 1.1}, "r²SCAN's_range": [-0.19, 2.26], "r²SCAN's_standard_error": 0.37, "methods'_agreement_beyond_0.05_eV": {"on_each_member's_sign": {"agree": 5, "disagree": 1}, "on_each_pair's_order": {"agree": 13, "disagree": 2}}}}, "voids": [{"cell": 1, "solution_energy_eV": {"r²SCAN": -0.1, "PBEsol": -0.46, "RPBE": 0.06}, "barrier_eV": {"r²SCAN": 1.42, "PBEsol": 1.44, "RPBE": 1.33}, "top_over_the_element_eV": {"r²SCAN": 1.32, "PBEsol": 0.97, "RPBE": 1.39}, "end_over_start_eV": {"r²SCAN": 0.48, "PBEsol": 0.58, "RPBE": 0.46}, "log10_of_the_hop's_rate_per_s": {"100 °C": {"r²SCAN": -6.3, "PBEsol": -6.5, "RPBE": -5.0, "spread": 1.5}, "400 °C": {"r²SCAN": 2.5, "PBEsol": 2.4, "RPBE": 3.2, "spread": 0.8}}, "in_r²SCAN": {"start's_distance_from_the_void_Å": 0.5, "at_the_start": {"neighbours": {"W": {"count": 6, "shortest_Å": 2.44, "mean_Å": 2.61}}, "charge_e": -0.74, "volume_Å³": 17.2, "moment_μB": 0.0, "atoms_near": "W 0.69 -1.90 1.35; W -2.11 1.27 -0.13; W -1.64 -0.52 1.77; W -1.77 -1.49 -0.90; N 1.39 2.12 -0.50; W -0.06 2.62 0.77; N 0.23 -0.39 2.75; N -1.25 1.62 -1.97; N 1.61 -0.35 -2.34; N 2.20 -1.89 0.05; W 0.06 0.57 -3.05; N -0.27 -2.69 -1.57; N -1.69 -0.78 -2.84; N -2.77 -1.98 0.85; W 3.09 -1.07 -1.43"}, "host_atoms_displaced_over_1_Å_at_the_start": {}, "rise_in_the_cell's_pressure_on_insertion_GPa": 1.17, "estimated_change_at_a_relaxed_volume_eV": {"solution_energy": -0.02, "barrier": -0.04}, "at_the_top": {"neighbours": {"N": {"count": 2, "shortest_Å": 1.76, "mean_Å": 1.76}, "W": {"count": 5, "shortest_Å": 2.41, "mean_Å": 2.61}}, "charge_e": 0.84, "volume_Å³": 11.2, "moment_μB": 0.0, "atoms_near": "N 1.21 -1.12 0.61; N 0.54 -0.04 -1.68; W -1.40 1.42 -1.37; W 1.86 0.69 1.44; N -2.20 0.97 0.54; W -2.26 -1.05 -0.19; W -0.69 2.24 1.29; N -0.87 -2.38 -0.91; W 2.52 -0.96 -1.38; N 2.97 0.91 -0.21; W -2.15 -0.04 2.38; W 1.00 -3.05 0.20; W 0.44 -1.99 -2.58; N -2.81 0.13 -1.90; N 1.13 2.37 2.27"}, "moving_most_across_the_top": "the guest", "at_the_end": {"neighbours": {"N": {"count": 1, "shortest_Å": 1.7, "mean_Å": 1.7}, "W": {"count": 5, "shortest_Å": 2.44, "mean_Å": 2.48}}, "charge_e": 0.17, "volume_Å³": 12.3, "moment_μB": 0.0}, "jump_Å": 3.28, "neighbours_left_behind": 3, "other_atoms_that_moved_over_1_Å": [], "band": [[0.0, 0.0], [0.4, 0.07], [0.8, 0.57], [1.5, 0.62], [1.8, 0.6], [2.4, 0.76], [2.7, 0.84], [2.9], [3.0, 0.98], [3.3, 0.29]], "other_bands'_tops_eV": ["1.23 (to no well)", "2.01 (unfinished)", "2.01 (unfinished)", "2.68 (unfinished)"], "moved_with_spin": false, "rise_in_the_cell's_pressure_from_start_to_top_GPa": 0.86}}, {"cell": 1, "doubts": ["Some of these results are doubtful; see the notes after them."], "solution_energy_eV": {"r²SCAN": -0.73, "PBEsol": -0.91, "RPBE": -0.62}, "end_over_start_eV": {"PBEsol": 0.69, "RPBE": 0.74}, "log10_of_the_hop's_rate_per_s": {"100 °C": {"r²SCAN": 1.0, "PBEsol": 2.6, "RPBE": 1.5, "spread": 1.6}, "400 °C": {"r²SCAN": 6.5, "PBEsol": 7.4, "RPBE": 6.8, "spread": 0.9}}, "in_r²SCAN": {"start's_distance_from_the_void_Å": 1.1, "at_the_start": {"neighbours": {"W": {"count": 5, "shortest_Å": 2.42, "mean_Å": 2.57}}, "charge_e": -0.81, "volume_Å³": 19.0, "moment_μB": 0.0, "atoms_near": "W 1.41 1.16 -1.59; N -1.53 0.43 1.89; W -1.02 2.29 0.56; W 1.51 -1.79 1.07; W 0.33 0.60 2.51; W -2.69 0.05 0.27; N 1.13 2.75 -0.30; N 0.52 0.00 -2.97; N -2.28 -2.02 0.12; N 2.64 -0.47 -1.56; N 0.63 -3.09 -0.16; W 3.20 0.09 0.34; W -2.02 -1.84 -1.81; N 1.18 -1.24 2.92; N 2.41 1.07 2.14; N -1.40 2.97 -1.40"}, "host_atoms_displaced_over_1_Å_at_the_start": {"N": 1, "W": 2}, "rise_in_the_cell's_pressure_on_insertion_GPa": 2.3, "estimated_change_at_a_relaxed_volume_eV": {"solution_energy": -0.09, "barrier": 0.0}, "at_the_top": {"neighbours": {"W": {"count": 4, "shortest_Å": 2.39, "mean_Å": 2.52}}, "charge_e": -0.71, "volume_Å³": 19.5, "moment_μB": 0.0, "atoms_near": "W 1.86 1.16 -0.95; W -2.21 -0.15 1.10; W -0.52 2.14 1.28; N 1.16 -0.14 -2.38; W -1.42 -2.02 -0.97; N -0.84 0.19 2.55; N 1.22 2.69 0.33; N -1.76 -2.20 0.95; N -1.06 2.92 -0.65; N 3.10 -0.54 -0.81; N -1.81 -0.54 -2.76; W -2.75 1.96 -0.50; W 0.93 0.40 3.27; N 0.10 -2.66 -2.22; W 2.20 -2.01 1.78; N 1.18 -3.30 0.63"}, "moving_most_across_the_top": "the guest", "at_the_end": {"neighbours": {"N": {"count": 1, "shortest_Å": 1.75, "mean_Å": 1.75}, "W": {"count": 7, "shortest_Å": 2.49, "mean_Å": 2.68}}, "charge_e": -0.01, "volume_Å³": 14.5, "moment_μB": 0.0}, "jump_Å": 2.34, "neighbours_left_behind": 2, "other_atoms_that_moved_over_1_Å": [], "band": [[0.0, 0.0], [0.0, 0.1], [0.1, 0.08], [0.5, 0.52], [1.0, 0.93], [1.4, 0.65], [1.8, 0.4], [2.0, 0.29], [2.1, 0.84], [2.3, 0.82]], "band's_warnings": ["neb_end_point"], "other_bands'_tops_eV": ["2.07", "2.06 (unfinished)", "2.71 (unfinished)", "2.81 (unfinished)", "2.83 (unfinished)", "2.84 (unfinished)"], "moved_with_spin": false, "rise_in_the_cell's_pressure_from_start_to_top_GPa": -0.03}, "notes_on_the_results": {"doubts": ["The end lies under 0.05 eV below the top, on the band or in the single points, so the guest may fall straight back."]}}, {"cell": 2, "solution_energy_eV": {"r²SCAN": -1.99, "PBEsol": -2.01, "RPBE": -1.68}, "barrier_eV": {"r²SCAN": 3.17, "PBEsol": 3.48, "RPBE": 3.02}, "top_over_the_element_eV": {"r²SCAN": 1.19, "PBEsol": 1.47, "RPBE": 1.35}, "end_over_start_eV": {"r²SCAN": 2.96, "PBEsol": 3.34, "RPBE": 2.85}, "log10_of_the_hop's_rate_per_s": {"100 °C": {"r²SCAN": -30.0, "PBEsol": -34.1, "RPBE": -27.9, "spread": 6.2}, "400 °C": {"r²SCAN": -10.6, "PBEsol": -12.9, "RPBE": -9.5, "spread": 3.4}}, "host_settled_in_another_run_by_eV": {"r²SCAN": 0.53}, "in_r²SCAN": {"start's_distance_from_the_void_Å": 1.3, "at_the_start": {"neighbours": {"W": {"count": 7, "shortest_Å": 2.42, "mean_Å": 2.61}}, "charge_e": -0.94, "volume_Å³": 16.4, "moment_μB": 0.0}, "host_atoms_displaced_over_1_Å_at_the_start": {"N": 4, "W": 1}, "rise_in_the_cell's_pressure_on_insertion_GPa": 1.56, "estimated_change_at_a_relaxed_volume_eV": {"solution_energy": -0.03, "barrier": -0.19}, "at_the_top": {"neighbours": {"W": {"count": 5, "shortest_Å": 2.36, "mean_Å": 2.44}}, "charge_e": -0.89, "volume_Å³": 17.0, "moment_μB": 0.0}, "moving_most_across_the_top": "the guest", "at_the_end": {"neighbours": {"W": {"count": 8, "shortest_Å": 2.31, "mean_Å": 2.61}}, "charge_e": -1.06, "volume_Å³": 16.3, "moment_μB": 0.0}, "jump_Å": 2.67, "neighbours_left_behind": 4, "other_atoms_that_moved_over_1_Å": ["W 1.6", "W 1.0"], "band": [[0.0, 0.0], [0.1, 0.58], [0.2, 1.76], [0.1, 1.71], [0.1, 1.76], [0.2, 2.01], [0.4, 2.06], [1.2, 2.68], [1.9, 3.18], [2.5, 2.99], [2.7, 2.89]], "other_bands'_tops_eV": ["3.96", "4.04", "3.43 (unfinished)", "4.04 (unfinished)", "4.12 (unfinished)"], "proposed_paths_that_gave_no_band": 1, "moved_with_spin": false, "rise_in_the_cell's_pressure_from_start_to_top_GPa": 2.38}}, {"cell": 2, "doubts": ["Some of these results are doubtful; see the notes after them."], "solution_energy_eV": {"r²SCAN": -0.83, "PBEsol": -1.06, "RPBE": -0.64}, "barrier_eV": {"r²SCAN": 2.3, "PBEsol": 2.25, "RPBE": 2.12}, "top_over_the_element_eV": {"r²SCAN": 1.47, "PBEsol": 1.2, "RPBE": 1.48}, "end_over_start_eV": {"r²SCAN": 1.38, "PBEsol": 1.36, "RPBE": 1.26}, "log10_of_the_hop's_rate_per_s": {"100 °C": {"r²SCAN": -18.1, "PBEsol": -17.5, "RPBE": -15.7, "spread": 2.4}, "400 °C": {"r²SCAN": -4.1, "PBEsol": -3.7, "RPBE": -2.7, "spread": 1.4}}, "host_settled_by_eV": {"r²SCAN": 1.15}, "in_r²SCAN": {"start's_distance_from_the_void_Å": 4.3, "at_the_start": {"neighbours": {"W": {"count": 8, "shortest_Å": 2.32, "mean_Å": 2.49}}, "charge_e": -1.28, "volume_Å³": 14.6, "moment_μB": 0.0, "atoms_near": "W 1.13 0.55 1.95; W 0.70 -1.35 -1.83; W -1.76 -1.49 -0.74; W 1.65 1.68 -0.61; W -1.06 0.98 -1.99; W 0.31 -2.12 1.26; W -0.93 2.23 0.76; N -0.97 1.02 2.42; W 2.73 -0.99 0.13; N -1.66 -2.67 0.93; N -2.07 2.43 -0.95; N -2.89 -0.24 -1.79; N 1.12 -1.25 2.99"}, "host_atoms_displaced_over_1_Å_at_the_start": {"N": 1}, "rise_in_the_cell's_pressure_on_insertion_GPa": 2.16, "estimated_change_at_a_relaxed_volume_eV": {"solution_energy": -0.07, "barrier": -0.08}, "at_the_top": {"neighbours": {"W": {"count": 8, "shortest_Å": 2.23, "mean_Å": 2.59}}, "charge_e": -0.99, "volume_Å³": 14.9, "moment_μB": 0.0, "atoms_near": "W -0.55 2.14 0.25; W 1.26 -1.56 1.10; W -1.17 -1.88 -0.81; W -0.27 0.52 -2.50; W 2.09 -0.56 -1.49; W -0.50 0.21 2.64; N 0.39 -1.49 -2.42; W -2.63 0.64 -1.00; W 1.58 2.15 -1.56; N 3.18 -0.93 0.22; W 1.89 1.24 2.74; W -1.27 -2.55 2.18"}, "moving_most_across_the_top": "the guest", "at_the_end": {"neighbours": {"W": {"count": 8, "shortest_Å": 2.26, "mean_Å": 2.5}}, "charge_e": -1.16, "volume_Å³": 14.2, "moment_μB": 0.0}, "jump_Å": 3.05, "neighbours_left_behind": 5, "other_atoms_that_moved_over_1_Å": [], "band": [[0.0, 0.0], [0.2, 0.19], [0.6, 0.71], [1.0, 1.48], [1.6, 2.15], [1.9, 2.19], [2.3, 2.18], [2.6, 2.1], [2.9, 1.62], [3.0, 1.42]], "other_bands'_tops_eV": ["2.19", "2.19", "2.25 (to no well)", "2.73 (unfinished)", "2.82 (unfinished)", "2.79 (unfinished)"], "moved_with_spin": false, "rise_in_the_cell's_pressure_from_start_to_top_GPa": 1.02}, "notes_on_the_results": {"doubts": ["The host settled by 1.1 eV around this guest, so its cell is no longer quite the one that other guests met."]}}, {"cell": 3, "solution_energy_eV": {"r²SCAN": 0.25, "PBEsol": -0.19, "RPBE": 0.51}, "barrier_eV": {"r²SCAN": 2.01, "PBEsol": 2.13, "RPBE": 1.85}, "top_over_the_element_eV": {"r²SCAN": 2.26, "PBEsol": 1.94, "RPBE": 2.35}, "end_over_start_eV": {"r²SCAN": 1.11, "PBEsol": 1.42, "RPBE": 0.98}, "log10_of_the_hop's_rate_per_s": {"100 °C": {"r²SCAN": -14.3, "PBEsol": -15.9, "RPBE": -12.0, "spread": 3.9}, "400 °C": {"r²SCAN": -1.9, "PBEsol": -2.8, "RPBE": -0.7, "spread": 2.1}}, "in_r²SCAN": {"start's_distance_from_the_void_Å": 2.3, "at_the_start": {"neighbours": {"W": {"count": 6, "shortest_Å": 2.4, "mean_Å": 2.53}}, "charge_e": -0.98, "volume_Å³": 16.8, "moment_μB": 0.0}, "host_atoms_displaced_over_1_Å_at_the_start": {"N": 3}, "rise_in_the_cell's_pressure_on_insertion_GPa": 0.82, "estimated_change_at_a_relaxed_volume_eV": {"solution_energy": -0.01, "barrier": -0.06}, "at_the_top": {"neighbours": {"W": {"count": 6, "shortest_Å": 2.32, "mean_Å": 2.47}}, "charge_e": -0.91, "volume_Å³": 15.7, "moment_μB": 0.0, "atoms_near": "W -0.10 0.75 2.19; W -0.26 0.88 -2.18; W -0.23 -2.08 1.17; W -2.24 -0.58 -0.81; W 1.90 -1.26 -1.07; N -0.10 2.46 0.95; W -1.93 1.93 0.09; N 1.89 -1.94 0.93; N -1.16 -0.96 -2.57; N -1.19 -1.04 2.54; N 1.28 2.31 -2.02; W 2.06 -0.71 2.51; W -0.62 -2.84 -1.73; W 1.94 2.55 1.54; W 0.13 3.46 -0.87"}, "moving_most_across_the_top": "W, 2.5 Å from the guest", "at_the_end": {"neighbours": {"W": {"count": 7, "shortest_Å": 2.39, "mean_Å": 2.56}}, "charge_e": -1.06, "volume_Å³": 16.9, "moment_μB": 0.0}, "jump_Å": 2.78, "neighbours_left_behind": 3, "other_atoms_that_moved_over_1_Å": ["W 1.4", "N 1.3", "W 1.3"], "band": [[0.0, 0.0], [0.1, 0.38], [0.1, 0.38], [0.1, 0.38], [0.1, 0.3], [0.1, 0.6], [0.8, 1.32], [1.8, 1.84], [2.3, 2.02], [2.7, 1.47], [2.8, 1.24]], "band's_warnings": ["neb_end_point"], "other_bands'_tops_eV": ["2.02", "2.10", "2.71 (unfinished)", "2.84 (unfinished)", "3.11 (unfinished)", "3.16 (unfinished)"], "moved_with_spin": false, "rise_in_the_cell's_pressure_from_start_to_top_GPa": 1.27}}, {"cell": 3, "took_the_site_of_a_host_atom": "N", "solution_energy_eV": {"r²SCAN": -1.25, "PBEsol": -1.37, "RPBE": -1.07}, "barrier_eV": {"r²SCAN": 1.06, "PBEsol": 1.15, "RPBE": 0.85}, "top_over_the_element_eV": {"r²SCAN": -0.19, "PBEsol": -0.22, "RPBE": -0.22}, "end_over_start_eV": {"r²SCAN": 0.43, "PBEsol": 0.55, "RPBE": 0.37}, "log10_of_the_hop's_rate_per_s": {"100 °C": {"r²SCAN": -1.4, "PBEsol": -2.6, "RPBE": 1.4, "spread": 4.0}, "400 °C": {"r²SCAN": 5.2, "PBEsol": 4.6, "RPBE": 6.8, "spread": 2.2}}, "host_settled_by_eV": {"r²SCAN": 0.26}, "in_r²SCAN": {"start's_distance_from_the_void_Å": 1.8, "at_the_start": {"neighbours": {"W": {"count": 7, "shortest_Å": 2.33, "mean_Å": 2.49}}, "charge_e": -1.21, "volume_Å³": 15.2, "moment_μB": 0.0, "atoms_near": "W -1.60 1.66 0.37; W 1.37 1.55 1.22; W 2.02 -0.68 -1.13; W -1.18 -1.36 -1.62; W -1.54 -1.28 1.43; W 1.36 -1.52 1.52; N 1.26 -2.43 -0.27; W 1.31 2.18 -1.37; N 1.28 0.61 -2.76; N -2.65 1.04 -1.24; N -0.05 -1.13 2.93; N -1.98 -2.58 -0.13; W -0.79 1.21 -3.11"}, "host_atoms_displaced_over_1_Å_at_the_start": {"N": 4, "W": 1}, "rise_in_the_cell's_pressure_on_insertion_GPa": 2.55, "estimated_change_at_a_relaxed_volume_eV": {"solution_energy": -0.15, "barrier": -0.15}, "at_the_top": {"neighbours": {"W": {"count": 7, "shortest_Å": 2.37, "mean_Å": 2.58}}, "charge_e": -0.96, "volume_Å³": 15.3, "moment_μB": 0.0, "atoms_near": "W 1.69 1.58 0.51; W -1.14 -1.55 1.42; W -1.13 2.03 -0.70; W 1.75 -1.46 1.06; W -0.91 -1.31 -1.96; N -1.19 0.62 -2.24; W 2.20 -0.42 -1.63; N 1.53 -2.19 -0.83; N 0.48 -1.02 2.65; N -1.57 -2.48 -0.50; W -2.63 1.03 1.24; W 1.27 0.76 3.04; W -0.52 2.67 2.11; N -2.50 -0.53 2.41; W 1.58 2.52 -1.94"}, "moving_most_across_the_top": "the guest", "at_the_end": {"neighbours": {"W": {"count": 6, "shortest_Å": 2.3, "mean_Å": 2.52}}, "charge_e": -0.97, "volume_Å³": 16.4, "moment_μB": 0.0}, "jump_Å": 2.34, "neighbours_left_behind": 4, "other_atoms_that_moved_over_1_Å": ["N 1.6"], "band": [[0.0, 0.0], [0.1, 0.24], [0.1, 0.29], [0.2, 0.63], [0.4, 0.43], [0.8, 1.04], [1.4, 0.46], [1.5, 0.62], [1.6, 0.6], [1.9, 0.92], [2.3, 0.56]], "band's_warnings": ["neb_end_point"], "other_bands'_tops_eV": ["1.40", "1.90 (unfinished)", "2.22 (unfinished)", "2.34 (unfinished)", "2.44 (unfinished)"], "moved_with_spin": false}}], "run_times": ["a search for paths on the learned potential PET-MAD-S 1.6 (109 atoms): 5,096 s on 16 vCPUs (AMD EPYC).", "r²SCAN relaxations and elastic bands in our DFT code, for a guest in a void, 14 runs (109 atoms): 135 to 3,375 s each on 16 vCPUs (AMD EPYC, AMD EPYC 9755, AMD EPYC 9R45, Intel Xeon, Intel Xeon 6975P-C).", "searches for saddles and their ends with a learned potential, and not DFT, 7 runs (109 atoms): 76 to 161 s each on one shared H100.", "r²SCAN relaxations and elastic bands in our DFT code, for a guest in a void, 3 runs (109 atoms): 58 to 98 s each on one H100.", "searches for lower electronic states, and single points in r²SCAN, PBEsol and RPBE, in our DFT code (109 atoms): 96 s on one H100.", "a search for paths on the learned potential PET-MAD-S 1.6, 4 runs (109 atoms): 1,805 to 2,159 s each on 4 vCPUs (AMD EPYC).", "searches for lower electronic states, and single points in r²SCAN, PBEsol and RPBE, in our DFT code, 8 runs (108 to 109 atoms): 825 to 5,120 s each on 16 vCPUs (AMD EPYC, AMD EPYC 9755, Intel Xeon).", "r²SCAN relaxation of an element's crystal in our DFT code (4 atoms): 27 s on 8 vCPUs (AMD EPYC).", "PBEsol relaxation of an element's crystal in our DFT code (4 atoms): 21 s on 8 vCPUs (AMD EPYC).", "RPBE relaxation of an element's crystal in our DFT code (4 atoms): 36 s on 8 vCPUs (AMD EPYC).", "searches for lower electronic states, and single points in r²SCAN, PBEsol and RPBE, in our DFT code, 3 runs (108 atoms): 32 to 42 s each on one H200."]}